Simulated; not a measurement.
{"formula": "AuSn2Te", "space_group": "R-3m", "property": "Bader charges", "method": {"name": "r²SCAN+rVV10, with Bader's analysis of the density", "program": "our DFT code", "known_error": "In our tests on over 100 crystals, our DFT code's and VASP's mean charges of an element differed by 0.01 e in the median, and by about 0.3 e at most, in perchlorates, where our DFT code's match a calculation with all the electrons."}, "notes": ["A Bader charge is not an oxidation state: in a salt it's usually smaller, and in an alloy it also counts how the atoms share the space.", "Our own script averages the atoms' charges, and gives any maximum of the density on a bond between two like atoms of a non-metal or metalloid to those atoms.", "Electrons between the atoms, as in an electride, count as an atom's unless the density has a maximum there.", "The values leave out spin–orbit coupling."], "structure": {"cell": {"a": 4.178, "c": 20.769}, "sites": [["Au", "3a", 0, 0, 0], ["Sn", "6c", 0, 0, 0.2626], ["Te", "3b", 0, 0, 0.5]], "relaxed_in": "r²SCAN+rVV10", "starting_structure": "a calculated one from the Alexandria database"}, "values": {"mean_charges_e": {"Au": -0.85, "Sn": 0.69, "Te": -0.54}, "mean_basin_volumes_Å3": {"Au": 26.2, "Sn": 22.3, "Te": 33.8}}, "ground_state": {"method": "r²SCAN+rVV10", "program": "our DFT code", "energy_above_hull_meV_per_atom": 46, "magnetic_order": "none"}, "run_times": {"this_property": ["Our DFT code, r²SCAN+rVV10 single point with Bader charges (4 atoms, 2,048 k-points): 24 s on 4 vCPUs (AMD EPYC)."]}}